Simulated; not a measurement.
{"formula": "TaRuSi", "space_group": "Ima2", "property": "vacancy", "of": {"defect": "Ta vacancy", "site": ["Ta", "4b", 0.25, 0.2192, 0.3613], "charge": 0}, "method": {"name": "r²SCAN supercell, relaxed in a fixed cell", "program": "dft", "known_error": "In 25 pure metals the vacancy's energy was 0.3 eV from the measured one on average and up to 1.1 eV off; no alloy or metallic compound was checked, and of magnetic compounds only two oxides, whose O vacancies were 0.3 and 0.9 eV too high."}, "notes": ["It is in a supercell of 72 atoms that repeats every 9.7 Å.", "In the compound the chemical potential of Ta is at most its element's, and wherever it is lower, the vacancy costs less by as much.", "An element's sites are numbered in the order in which the structure lists them.", "The values leave out spin–orbit coupling.", "The remaining notes are on the crystal's structure and ground state.", "A real form can lie above another if it is made at high pressure or temperature. DFT can also misrank two forms, as r²SCAN puts rutile above anatase, and hcp Co above bcc."], "caution": "The crystal's structure or ground state is in some doubt; see the notes after the results.", "structure": {"cell": {"a": 7.257, "b": 11.135, "c": 6.468}, "sites": [["Ta", "4b", 0.25, 0.0009, 0], ["Ta", "4b", 0.25, 0.2192, 0.3613], ["Ta", "4b", 0.25, 0.6963, 0.8755], ["Ru", "4a", 0, 0, 0.3326], ["Ru", "8c", 0.0331, 0.6242, 0.2044], ["Si", "4b", 0.25, 0.0286, 0.5838], ["Si", "8c", 0.0034, 0.6669, 0.5798]], "relaxed_in": "r²SCAN", "starting_structure": "a calculated one from the Materials Project"}, "values": {"formation_energy_with_its_atom_put_in_its_element_eV": 1.25, "the_same_with_no_atom_moved_eV": 1.99, "element_as": "bcc Ta (space group Im-3m)", "change_of_net_moment_muB": 0.0}, "ground_state": {"method": "r²SCAN", "program": "dft", "energy_above_hull_meV_per_atom": 28, "magnetic_order": "none"}, "notes_on_the_results": {"notes": ["Of the sites that DFT relaxed, the cheapest is Ta2.", "Relaxing moves the nearest atoms: 5 Si by 0.16 Å inwards on average; 4 Ru by between 0.08 Å inwards and 0.04 Å outwards.", "A learned potential (PET-OMat) gave DFT its first guesses, and found no other low minimum by pushing the atoms around this vacancy. Also relaxed: Ta1, 0.18 eV higher (its largest move is Si's 0.45 Å and its shortest new contact is Ru–Ru at 3.04 Å); Ta3 from a pushed guess, 0.70 eV higher (its largest move is Si's 0.32 Å); Ta3 from its first guess, 0.80 eV higher (its largest move is Si's 0.20 Å). That comparison is only on the relaxation's coarser k-points.", "The remaining notes are on the crystal's structure and ground state.", "The crystal lies 28 meV per atom above another structure of this formula, one built by analogy with a form of TaFeSi, in space group Pnma."]}, "run_times": {"this_property": ["The learned potential PET-OMat, relaxations of a supercell with a vacancy (71 atoms, 3 defect positions): 58 s on 16 vCPUs (AMD EPYC).", "r²SCAN relaxation in a fixed cell (71 atoms, 16 k-points, 8 steps): 5.2 min on 4 vCPUs (Intel Xeon 6975P-C).", "r²SCAN relaxation in a fixed cell (71 atoms, 16 k-points, 8 steps): 6 s on one H100 GPU.", "r²SCAN relaxation in a fixed cell, 3 runs (16 k-points): from 62 s (71 atoms, 6 steps) to 1.8 min (72 atoms, 8 steps) on 16 vCPUs, summing to 3.9 min.", "r²SCAN single point, 7 runs: from 81 s (71 atoms, 16 k-points, spin-polarised) to 4.1 min (72 atoms, 144 k-points) on 16 vCPUs, summing to 14 min.", "r²SCAN single point, 2 runs (71 atoms): 5 s (16 k-points, spin-polarised) and 7 s (144 k-points) on one H100 GPU.", "r²SCAN single point, 6 runs: from 24 s (18 atoms, 64 k-points) to 19 min (71 atoms, 16 k-points, spin-polarised) on 4 vCPUs, summing to 26 min.", "r²SCAN relaxation in a fixed cell (71 atoms, 16 k-points, 6 steps): 1.9 min on 16 vCPUs (Intel Xeon).", "r²SCAN single point, 2 runs (71 atoms, 16 k-points, spin-polarised): 98 s to 3.1 min each on 16 vCPUs (Intel Xeon).", "Together these used 9.0 vCPU-hours and 18 s of an H100.", "Its runs, timed or not, include those on the perfect crystal, but not any shared ones behind its element's energy."]}}